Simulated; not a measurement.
{"formula": "TlPbPO4", "space_group": "P2_1/m", "property": "band gap", "method": {"name": "HSE06, without phonons or spin–orbit coupling, but for the values that name the coupling", "program": "dft", "known_error": "In our tests on 56 compounds of Tl, Pb or Bi, HSE06 without spin–orbit coupling missed the measured gap by 0.5 eV on average, and was usually too wide."}, "notes": ["HSE06's band edges were sought on its k-mesh, at points where the ground state's bands lie at or near their edges, and where its own levels pointed to a narrower gap. So a place that symmetry doesn't fix is usually taken from those bands, and is only rough.", "The change that spin–orbit coupling makes to the gap is from HSE06 made self-consistent with it.", "In our tests on 16 gaps under 4 eV, HSE06 with the coupling was 0.2 eV narrower than measured on average, and it can be 1 eV narrower in an ionic crystal.", "Coordinates of k are in the reciprocal axes of the conventional cell."], "structure": {"cell": {"a": 6.518, "b": 5.518, "c": 7.767, "beta": 116.85}, "sites": [["Tl", "2e", 0.1278, 0.25, 0.4088], ["Pb", "2e", 0.6574, 0.25, 0.897], ["P", "2e", 0.1186, 0.25, 0.8549], ["O", "2e", 0.0986, 0.25, 0.0453], ["O", "2e", 0.8813, 0.25, 0.6793], ["O", "4f", 0.256, 0.0226, 0.8464]], "relaxed_in": "r²SCAN+rVV10", "starting_structure": "a calculated one from the Alexandria database"}, "values": {"band_gap_eV": 4.26, "gap_type": "indirect", "valence_top_at": "near k = (0, 0.44, 0.5)", "conduction_bottom_at": "near k = (0.5, 0.44, −0.5)", "least_direct_gap_eV": 4.53, "least_direct_gap_at": "zone-boundary point k = (0.5, 0.5, −0.5)", "band_gap_with_spin_orbit_eV": 4.08, "least_direct_gap_with_spin_orbit_eV": 4.36}, "ground_state": {"method": "r²SCAN+rVV10", "program": "dft", "energy_above_hull_meV_per_atom": 53, "band_gap_eV": 3.48, "band_gap_with_spin_orbit_eV": 3.31, "magnetic_order": "none"}, "run_times": {"this_property": ["HSE06 single point with band energies, 2 runs (14 atoms): 7 s (24 k-points, bands at 7 k-points) and 19 s (20 k-points, bands at 5 k-points) on 16 vCPUs.", "HSE06+SOC single point with band energies (14 atoms, 20 k-points, bands at 5 k-points): 2.4 min on 16 vCPUs (Intel Xeon).", "Together these used 45 vCPU-minutes."]}}